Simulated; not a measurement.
{"formula": "LiOH", "space_group": "P4/nmm", "property": "the formation energy and the cohesive energy", "method": {"name": "the RPA on formation and cohesion, starting from the crystal as relaxed in r²SCAN+rVV10", "program": "VASP 6.6.1", "as_run": ["VASP calculated the energy by the RPA, with exact exchange, on r²SCAN's orbitals, for the structure that r²SCAN+rVV10 relaxed, and moved no atom."], "by_quantity": ["formation energy, cohesive energy: RPA"], "in_general": "Exact exchange plus correlation in the random-phase approximation (RPA), on r²SCAN's orbitals, for the relaxed crystal, its elements and most free atoms, without vibrations. It takes metals and magnets. In our tests it missed 41 measured formation enthalpies by 0.05 eV per atom on average, and r²SCAN by 0.07. Twelve light insulators' cohesive energies were 0.1 to 0.4 eV per atom below the measurements in Goldzak et al. (2022). VASP gives the exchange and correlation energies. In a second check, our DFT code repeats them for the crystal and most elements, but no free atom. Our own scripts combine and extrapolate runs with several cutoffs, k-meshes, boxes and frozen cores.", "caveats": ["In our tests the RPA bound most nonmagnetic oxides and fluorides too weakly, usually by under 0.1 eV per atom, and at worst by about 0.2.", "The error is judged from the changes with the k-mesh and from tests against a second program. The cohesive energy's error also has an allowance for the free atoms, which is largest, and partly a guess, for an open d shell. Both errors leave out the RPA's own error.", "The RPA's orbitals, r²SCAN's and not PBEsol's, were chosen here partly because they matched measured energies and volumes slightly better, in tests that may have included this crystal."]}, "notes": ["VASP calculated the energy by the RPA, with exact exchange, on r²SCAN's orbitals, for the structure that r²SCAN+rVV10 relaxed, and moved no atom.", "The error is judged from the changes with the k-mesh and from tests against a second program. The cohesive energy's error also has an allowance for the free atoms, which is largest, and partly a guess, for an open d shell. Both errors leave out the RPA's own error. Between two forms of one formula the elements cancel, which usually leaves an error of 0.01 to 0.025 eV per atom. The calculations went as far as 48 k-points for LiOH, with reduced cutoffs on the finest mesh."], "structure": {"origin_choice": 2, "cell": {"a": 3.497, "c": 4.17}, "sites": [["Li", "2a", 0.75, 0.25, 0], ["O", "2c", 0.25, 0.25, 0.2028], ["H", "2c", 0.25, 0.25, 0.4332]], "relaxed_in": "r²SCAN+rVV10", "starting_structure": "a measured one from the Crystallography Open Database"}, "values": {"formation_energy_by_the_RPA_in_eV_per_atom": -1.67, "cohesive_energy_by_the_RPA_in_eV_per_atom": 3.74}, "notes_on_the_results": {"notes": ["Formation energy by the RPA: −1.67 ± 0.03 eV per atom, from bcc Li (space group Im-3m), O₂ molecules and H₂ molecules, whose energies were found beforehand. Solid Li is as r²SCAN+rVV10 relaxed it.", "r²SCAN+rVV10 itself gives a formation energy of −1.662 eV per atom. In our tests the RPA bound most nonmagnetic oxides and fluorides too weakly, usually by under 0.1 eV per atom, and at worst by about 0.2.", "Cohesive energy by the RPA: 3.74 ± 0.05 eV per atom, from free atoms, without zero-point motion. For comparison, it gives 1.43 for bcc Li, 2.46 for O₂ molecules and 2.32 for H₂ molecules, in eV per atom.", "r²SCAN+rVV10 itself gives a cohesive energy of 3.93 eV per atom. On the same structure as the RPA, exact exchange alone gives 2.6 eV per atom."], "on_the_method": {"uncertainty_of_the_calculation": {"formation energy": "0.03 eV per atom", "cohesive energy": "0.05 eV per atom"}}}, "run_times": {"this_calculation": ["Choice of k-meshes: 1 s on 4 vCPUs (AMD EPYC).", "VASP, r²SCAN ground state, 4 runs (6 atoms): from 8 s (3×3×3 k-mesh) to 20 s (864 k-points) on 16 vCPUs, summing to 54 s.", "VASP, RPA@r²SCAN total energy with its ground state (6 atoms, 3×3×3 k-mesh, 540 eV cutoff, all bands, 360 eV response cutoff): 4.2 min on 16 vCPUs (Intel Xeon).", "VASP, RPA@r²SCAN total energy at reduced cutoffs with its ground state, 2 runs (6 atoms, 400 eV cutoff, bands to 220 eV, 150 eV response cutoff): 32 s (3×3×3 k-mesh) and 68 s (48 k-points) on 16 vCPUs.", "Together these used 1.8 vCPU-hours."]}}